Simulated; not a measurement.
{"formula": "Ca2PdPt4Ge3", "space_group": "P-4m2", "property": "electric field gradients and quadrupole couplings", "method": {"name": "r²SCAN", "program": "our DFT code", "known_error": "In our tests on 74 crystals, 83 quadrupole couplings of various elements lay typically 10% from the measured ones, and within 25% four times in five, though small ones can be far off."}, "notes": ["The gradients are for atoms at rest. Vzz is the tensor's principal value of largest size. A coupling is the size of eQVzz/h, for the isotope's tabulated quadrupole moment Q (Stone, IAEA, INDC(NDS)-0833, 2021). A site's number counts its element's sites in the structure's order. The gradients are calculated with harder PAW data than usual, which can change the gradients at elements other than Pt by about a tenth.", "Spin–orbit coupling is left out, which can move the gradients at and beside Pt. In our tests it moved some heavy elements' by next to nothing, and Bi's in Bi₂Se₃ by over half."], "caution": "Some of these results are doubtful; see the notes after them.", "structure": {"cell": {"a": 4.077, "c": 11.124}, "sites": [["Ca", "2g", 0, 0.5, 0.2428], ["Pd", "1a", 0, 0, 0], ["Pt", "1c", 0.5, 0.5, 0.5], ["Pt", "1d", 0, 0, 0.5], ["Pt", "2g", 0, 0.5, 0.8481], ["Ge", "1b", 0.5, 0.5, 0], ["Ge", "2g", 0, 0.5, 0.6343]], "relaxed_in": "r²SCAN", "starting_structure": "a calculated one from the Alexandria database"}, "values": {"sites": {"Ca": {"Vzz_1e21_V_per_m2": 1.87, "asymmetry": 0.08, "isotope": "43Ca", "quadrupole_coupling_size_MHz": 1.85, "highest_NQR_line_MHz": 0.396}, "Pd": {"Vzz_1e21_V_per_m2": -3.6, "asymmetry": 0.0, "isotope": "105Pd", "quadrupole_coupling_size_MHz": 57.4, "highest_NQR_line_MHz": 17.2}, "Ge1": {"Vzz_1e21_V_per_m2": -2.57, "asymmetry": 0.0, "isotope": "73Ge", "quadrupole_coupling_size_MHz": 12.2, "highest_NQR_line_MHz": 2.03}, "Ge2": {"Vzz_1e21_V_per_m2": -7.6, "asymmetry": 0.06, "isotope": "73Ge", "quadrupole_coupling_size_MHz": 36.0, "highest_NQR_line_MHz": 6.0}}}, "ground_state": {"method": "r²SCAN", "program": "our DFT code", "energy_above_hull_meV_per_atom": 50, "magnetic_order": "none"}, "notes_on_the_results": {"notes": ["At Pt1, a coarser mesh of k-points changes the gradient by 20%.", "At Pt2, a coarser mesh of k-points changes the gradient by 13%.", "By Löwdin's projections, Pt1's d orbitals hold 8.97 electrons, and dxy + dx²−y² − (dxz + dyz)/2 − dz² is −0.07, with z along the axis of Vzz; Pt2's d orbitals hold 8.97 electrons, and dxy + dx²−y² − (dxz + dyz)/2 − dz² is −0.06, with z along the axis of Vzz; Pt3's d orbitals hold 9.07 electrons, and dxy + dx²−y² − (dxz + dyz)/2 − dz² is +0.16, with z along the axis of Vzz. These counts move charge from anions to cations, so they compare only between sites with like neighbours, and to about 0.03 electron. A positive imbalance makes Vzz more positive, but uneven p orbitals, which aren't counted, often outweigh it.", "The gradient at Pd, Pt1, Pt2 and Pt3 is what is left of large parts that cancel. In our repeats of gradients over 0.3 × 10²¹ V/m² that passed our other checks, our DFT code's and VASP's sizes differed by over a quarter at 3 of 36 sites of Pd and 12 of 55 of Pt.", "At Ca, Pd, Ge1 and Ge2, a coarser mesh of k-points may change the gradient by up to a quarter, or by 0.04 × 10²¹ V/m² where it is small."]}, "run_times": {"this_property": ["Our DFT code, r²SCAN single point with electric field gradients (10 atoms, 2,000 k-points, 800 eV cutoff): 95 s on 16 vCPUs (AMD EPYC).", "Our DFT code, r²SCAN single point with electric field gradients (10 atoms, 968 k-points, 800 eV cutoff): 2.8 min on 4 vCPUs (AMD EPYC).", "Our DFT code, r²SCAN single point (10 atoms, 432 k-points): 38 s on 4 vCPUs (AMD EPYC).", "Together these used 39 vCPU-minutes."]}}